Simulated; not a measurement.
{"material": "Cu(001) on Ta-ended TaN(10−12) (tungsten carbide structure)", "family": "metal films on conducting carbides and nitrides", "design": {"metal": "Cu(001)", "substrate": "theta-TaN(10-12):Ta"}, "interface": "Cu(001) on Ta-ended TaN(10−12) (tungsten carbide structure)", "metal_structure": "fcc", "model": "A clean film on a clean face, at 0 K. It is strained to a common cell with at least six of its atoms to a layer, and never to a smaller one or a multiple of that, even where the two lattices match, so it usually meets the face at many different sites. The work of adhesion is the work to part them, or twice the metal's surface energy if that is less. The contact angle follows from it by the Young–Dupré equation.", "method": "r²SCAN+rVV10 with PAW at 450 eV, in the DFT code. The learned potential PET-MAD searched for the face's reconstruction and the film's placing, and DFT relaxed the lowest that it found, with the ceramic's lower half held and the film's outer layers rigid. There is no dipole correction. Each material's crystal and surface energy, and an insulator's band edges, were calculated once beforehand, and aren't among this design's timed runs.", "check_against_measurements": {"summary": "The work of adhesion was compared with published wetting, mostly read at second hand (Samsonov 1980, Xiao 1996, Nicholas 1998, Frage 2002, and others). Nearly all is of liquid drops, whose works were divided by 0.78, the median ratio of the liquids' measured tensions to the calculated surface energies. Only six pairs on these crystals were scored, too few for a verdict. Changes between Ag, Cu, Co and Ni on TiN were 0.89 J/m² off, against 1.68 for predicting none. The one change of substrate was 2.7 J/m² off, against a single doubtful angle for Co on ZrN, so the least change is supported only for a change of metal. On TiN and TiC, Ag, Cu, Co and Sn came out 0.5 to 1.2 J/m² too high. Pairs that reacted in the laboratory or were disputed were left out, though some are allowed here, such as Co on TiC. The angle was not scored, and the height is unchecked. Those six are all on the rock salt structure. Two that were found later, Cu on Mo₂C and Ag on Ti₂SnC, were missed by 0.1 and 0.2 J/m². The second was calculated to wet fully, so its value is just twice silver's surface energy. The other structures are unchecked, as are films of Sb, Bi and compounds.", "properties": {"work of adhesion": {"bar": "missed, with an error in a change of 1.30 J/m² where at most 0.45 was allowed, on 4 independent changes where 8 were needed", "least_change_taken_as_resolved": "1.5 J/m²"}}}, "warnings": ["This face's ending names its highest atoms, or an ionic crystal's highest cation, which needn't make up its whole outer plane."], "work_of_adhesion_J_per_m2": 3.81, "work_to_part_J_per_m2": 3.81, "work_to_part_before_sides_relax_J_per_m2": 4.41, "work_to_part_by_PET_MAD_J_per_m2": 3.47, "given_back_as_sides_relax_J_per_m2": {"film": 0.36, "ceramic": 0.25}, "contact_angle_degrees": 28, "metal_surface_energy_J_per_m2": 2.02, "ceramic_surface_energy_mean_of_both_faces_J_per_m2": 3.75, "first_layer_above_highest_ceramic_atom_angstrom": 1.78, "first_layer_to_nearest_ceramic_atom": {"Cu–N": {"least_angstrom": 2.88, "mean_angstrom": 3.32, "film_atoms": 11, "film_atoms_near_the_least": 5, "near_means_within_angstrom": 0.35}, "Cu–Ta": {"least_angstrom": 2.53, "mean_angstrom": 2.67, "film_atoms": 11, "film_atoms_near_the_least": 9, "near_means_within_angstrom": 0.35}}, "in_the_top_angstrom_of_a_cell_of_the_bare_face": "1 Ta and 1 N", "area_angstrom2": 68.4, "film_principal_strains": [0.0464, -0.063], "angle_as_laid_between_film_shortest_in_plane_bond_and_face_shortest_repeat_degrees": 23.9, "k_mesh": [5, 2, 1], "crystals": ["TaN is indexed in P-6m2, with a = 2.930 Å, c = 2.880 Å, as DFT relaxed it. It started from the Crystallography Open Database's entry 1538016, which PET-MAD relaxed first."], "structure_relaxed_by_PET_MAD": {"cell_angstrom": [[-2.629, -5.237, 0.0], [9.114, -7.855, 0.0], [0.0, 0.0, 26.573]], "elements": ["N", "N", "N", "N", "Ta", "Ta", "Ta", "Ta", "N", "N", "N", "N", "Ta", "Ta", "Ta", "Ta", "N", "N", "N", "N", "Ta", "Ta", "Ta", "Ta", "N", "N", "N", "N", "Ta", "Ta", "Ta", "Ta", "N", "N", "N", "N", "Ta", "Ta", "Ta", "Ta", "N", "N", "N", "N", "Ta", "Ta", "Ta", "Ta", "N", "N", "N", "N", "Ta", "Ta", "Ta", "Ta", "Cu", "Cu", "Cu", "Cu", "Cu", "Cu", "Cu", "Cu", "Cu", "Cu", "Cu", "Cu", "Cu", "Cu", "Cu", "Cu", "Cu", "Cu", "Cu", "Cu", "Cu", "Cu", "Cu", "Cu", "Cu", "Cu", "Cu", "Cu", "Cu", "Cu", "Cu", "Cu", "Cu", "Cu", "Cu", "Cu", "Cu", "Cu", "Cu", "Cu", "Cu", "Cu", "Cu", "Cu"], "positions_angstrom": [[6.652, -11.536, 5.5], [7.967, -8.918, 5.5], [2.752, -6.3, 5.5], [4.067, -3.681, 5.5], [1.234, -7.176, 6.269], [2.548, -4.558, 6.269], [6.448, -9.795, 6.269], [7.763, -7.176, 6.269], [0.678, -3.619, 6.782], [-0.637, -6.237, 6.782], [5.892, -6.237, 6.782], [4.577, -8.855, 6.782], [-1.241, -4.294, 7.394], [0.074, -1.676, 7.394], [3.973, -6.913, 7.394], [2.659, -9.531, 7.394], [1.972, -5.908, 8.01], [3.287, -3.289, 8.01], [7.186, -8.526, 8.01], [5.872, -11.144, 8.01], [0.033, -6.573, 8.775], [1.347, -3.955, 8.775], [5.247, -9.192, 8.775], [6.562, -6.573, 8.775], [-0.591, -2.982, 9.154], [-1.906, -5.6, 9.154], [4.624, -5.6, 9.154], [3.309, -8.218, 9.154], [2.671, -6.258, 10.027], [3.99, -3.641, 10.021], [7.888, -8.878, 10.021], [6.571, -11.495, 10.027], [0.75, -5.294, 10.472], [2.066, -2.676, 10.462], [5.965, -7.913, 10.462], [4.65, -10.531, 10.476], [-1.21, -5.945, 11.232], [0.098, -3.33, 11.236], [3.999, -8.564, 11.241], [5.318, -5.947, 11.238], [3.358, -4.967, 11.72], [2.04, -7.579, 11.732], [8.575, -7.588, 11.726], [7.253, -10.2, 11.728], [1.38, -5.607, 12.658], [2.701, -3.005, 12.594], [6.601, -8.241, 12.602], [5.284, -10.858, 12.652], [-0.532, -4.64, 12.759], [0.794, -2.042, 12.749], [4.695, -7.27, 12.754], [3.37, -9.882, 12.771], [-2.309, -5.423, 13.731], [-1.019, -2.772, 13.756], [2.869, -8.011, 13.751], [4.205, -5.404, 13.738], [0.588, -7.177, 15.096], [1.928, -9.122, 15.84], [3.635, -10.838, 15.581], [4.699, -12.942, 15.29], [6.419, -14.699, 15.855], [7.866, -16.65, 15.336], [-0.185, -10.9, 15.581], [1.68, -12.522, 15.761], [5.564, -9.346, 15.097], [6.647, -11.414, 15.694], [8.552, -12.968, 15.666], [0.984, -5.362, 17.516], [2.334, -7.308, 17.447], [3.916, -9.116, 17.392], [5.18, -11.098, 17.522], [6.634, -13.0, 17.53], [8.215, -14.837, 17.397], [0.249, -9.0, 17.474], [1.785, -10.852, 17.515], [3.31, -12.716, 17.463], [4.5, -14.72, 17.367], [6.078, -16.52, 17.44], [0.672, -7.154, 19.293], [2.09, -9.058, 19.293], [3.508, -10.962, 19.293], [4.926, -12.867, 19.293], [6.344, -14.771, 19.293], [7.762, -16.675, 19.293], [0.066, -10.724, 19.293], [1.484, -12.628, 19.293], [5.532, -9.296, 19.293], [6.95, -11.2, 19.293], [8.368, -13.105, 19.293], [0.975, -5.369, 21.073], [2.393, -7.273, 21.073], [3.811, -9.177, 21.073], [5.229, -11.081, 21.073], [6.647, -12.986, 21.073], [8.065, -14.89, 21.073], [0.369, -8.939, 21.073], [1.787, -10.843, 21.073], [3.205, -12.748, 21.073], [4.623, -14.652, 21.073], [6.042, -16.556, 21.073]]}, "structure_relaxed_by_DFT": {"cell_angstrom": [[-2.629, -5.237, 0.0], [9.114, -7.855, 0.0], [0.0, 0.0, 26.573]], "elements": ["N", "N", "N", "N", "Ta", "Ta", "Ta", "Ta", "N", "N", "N", "N", "Ta", "Ta", "Ta", "Ta", "N", "N", "N", "N", "Ta", "Ta", "Ta", "Ta", "N", "N", "N", "N", "Ta", "Ta", "Ta", "Ta", "N", "N", "N", "N", "Ta", "Ta", "Ta", "Ta", "N", "N", "N", "N", "Ta", "Ta", "Ta", "Ta", "N", "N", "N", "N", "Ta", "Ta", "Ta", "Ta", "Cu", "Cu", "Cu", "Cu", "Cu", "Cu", "Cu", "Cu", "Cu", "Cu", "Cu", "Cu", "Cu", "Cu", "Cu", "Cu", "Cu", "Cu", "Cu", "Cu", "Cu", "Cu", "Cu", "Cu", "Cu", "Cu", "Cu", "Cu", "Cu", "Cu", "Cu", "Cu", "Cu", "Cu", "Cu", "Cu", "Cu", "Cu", "Cu", "Cu", "Cu", "Cu", "Cu", "Cu"], "positions_angstrom": [[6.652, -11.536, 5.5], [7.967, -8.918, 5.5], [2.752, -6.3, 5.5], [4.067, -3.681, 5.5], [1.234, -7.176, 6.269], [2.548, -4.558, 6.269], [6.448, -9.795, 6.269], [7.763, -7.176, 6.269], [0.678, -3.619, 6.782], [-0.637, -6.237, 6.782], [5.892, -6.237, 6.782], [4.577, -8.855, 6.782], [-1.241, -4.294, 7.394], [0.074, -1.676, 7.394], [3.973, -6.913, 7.394], [2.659, -9.531, 7.394], [1.972, -5.908, 8.01], [3.287, -3.289, 8.01], [7.186, -8.526, 8.01], [5.872, -11.144, 8.01], [0.033, -6.573, 8.775], [1.347, -3.955, 8.775], [5.247, -9.192, 8.775], [6.562, -6.573, 8.775], [-0.591, -2.982, 9.154], [-1.906, -5.6, 9.154], [4.624, -5.6, 9.154], [3.309, -8.218, 9.154], [2.673, -6.26, 10.014], [3.988, -3.643, 10.015], [7.89, -8.88, 10.012], [6.572, -11.498, 10.016], [0.752, -5.294, 10.457], [2.064, -2.679, 10.451], [5.964, -7.914, 10.443], [4.651, -10.533, 10.456], [-1.206, -5.952, 11.219], [0.104, -3.335, 11.223], [4.004, -8.571, 11.218], [5.322, -5.952, 11.213], [3.362, -4.975, 11.712], [2.047, -7.582, 11.714], [8.58, -7.591, 11.705], [7.257, -10.206, 11.722], [1.393, -5.619, 12.628], [2.704, -3.012, 12.607], [6.603, -8.246, 12.595], [5.287, -10.86, 12.635], [-0.526, -4.654, 12.761], [0.795, -2.042, 12.746], [4.689, -7.281, 12.734], [3.378, -9.882, 12.751], [-2.345, -5.42, 13.687], [-1.012, -2.773, 13.72], [2.855, -8.011, 13.703], [4.239, -5.423, 13.697], [0.624, -7.178, 15.125], [1.941, -9.134, 15.791], [3.63, -10.833, 15.529], [4.71, -12.918, 15.277], [6.392, -14.682, 15.818], [7.85, -16.612, 15.358], [-0.151, -10.854, 15.499], [1.685, -12.529, 15.697], [5.609, -9.362, 15.101], [6.682, -11.431, 15.65], [8.545, -12.978, 15.604], [0.994, -5.35, 17.417], [2.328, -7.294, 17.355], [3.917, -9.112, 17.322], [5.178, -11.096, 17.432], [6.63, -12.993, 17.468], [8.213, -14.831, 17.322], [0.267, -8.983, 17.404], [1.773, -10.861, 17.438], [3.303, -12.711, 17.394], [4.486, -14.713, 17.298], [6.065, -16.525, 17.368], [0.672, -7.154, 19.197], [2.09, -9.058, 19.197], [3.508, -10.962, 19.197], [4.926, -12.866, 19.197], [6.344, -14.77, 19.197], [7.762, -16.675, 19.197], [0.066, -10.724, 19.197], [1.484, -12.628, 19.197], [5.532, -9.296, 19.197], [6.95, -11.2, 19.197], [8.368, -13.104, 19.197], [0.974, -5.368, 20.977], [2.393, -7.272, 20.977], [3.811, -9.177, 20.977], [5.229, -11.081, 20.977], [6.647, -12.985, 20.977], [8.065, -14.889, 20.977], [0.369, -8.939, 20.977], [1.787, -10.843, 20.977], [3.205, -12.747, 20.977], [4.623, -14.651, 20.977], [6.041, -16.556, 20.977]]}, "run_times": ["search of a film's placings with PET-MAD (100 atoms): 59 s on 16 vCPUs (AMD EPYC).", "r²SCAN+rVV10 relaxation of a slab, 5 runs (44 to 100 atoms): 39 to 728 s each on 16 vCPUs (AMD EPYC)."]}